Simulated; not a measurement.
{"formula": "RbBH4", "space_group": "F-43m", "property": "the elastic constants, and the bulk, shear and Young's moduli", "method": {"name": "small strains, starting from the crystal as relaxed in PBE", "program": "our DFT code", "run_in": "PBE", "as_run": ["Our DFT code strained the relaxed crystal, in PBE."], "in_general": "The cell is strained slightly along each independent direction, its atoms are relaxed, and the elastic constants are read from the stresses, in the ground state's own method and magnetic order. The moduli are Hill's means for a dense polycrystal at 0 K. They say how a perfect crystal gives at first, and nothing of when it yields or breaks. Our DFT code, VASP or ABINIT gives the forces and stresses, and our own scripts fit the constants to them. Outside our DFT code they also relax the atoms, and they correct VASP's stress for its cutoff.", "caveats": ["At room temperature it is cubic, with its BH₄ ions oriented at random. This is an ordered cubic model, in which they all have the same orientation."]}, "notes": ["Our DFT code strained the relaxed crystal, in PBE."], "values": {"bulk_modulus_in_GPa": 12, "shear_modulus_in_GPa": 7, "Young's_modulus_in_GPa": 18}, "structure": {"cell": {"a": 7.035}, "sites": [["Rb", "4a", 0, 0, 0], ["B", "4b", 0.5, 0.5, 0.5], ["H", "16e", 0.399, 0.399, 0.399]], "relaxed_in": "PBE", "starting_structure": "a calculated one from the Materials Project"}, "notes_on_the_results": {"notes": ["Elastic constants in GPa (atoms relaxed under strains of about 1%): C₁₁ = 26.5, C₁₂ = 4.7, C₄₄ = 5.4.", "A polycrystal, by Hill's mean: bulk modulus 12.0 GPa, shear modulus 7.2 GPa, Young's modulus 17.9 GPa, Poisson's ratio 0.25."]}, "run_times": {"this_calculation": ["Our DFT code, PBE relaxation in a fixed cell for the elastic constants, 2 runs (6 atoms, 6×6×6 k-mesh, 3 steps): 7 to 8 s each on 4 vCPUs (Intel Xeon)."]}}